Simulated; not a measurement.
{"formula": "CaCoAs2O7", "space_group": "P2_1/c", "property": "Bader charges", "method": {"name": "r²SCAN+U (U = 2.3 eV on Co), with Bader's analysis of the density", "program": "our DFT code", "known_error": "In our tests on over 100 crystals, our DFT code's and VASP's mean charges of an element differed by 0.01 e in the median, and by about 0.3 e at most, in perchlorates, where our DFT code's match a calculation with all the electrons."}, "notes": ["A Bader charge is not an oxidation state: in a salt it's usually smaller, and in an alloy it also counts how the atoms share the space.", "Our own script averages the atoms' charges, and gives any maximum of the density on a bond between two like atoms of a non-metal or metalloid to those atoms.", "The remaining notes are on the crystal's structure and ground state.", "In our tests on oxides, the gap in r²SCAN with a U missed measured ones by 0.5 eV on average, and was about as often too wide as too narrow.", "r²SCAN+U can choose the wrong magnetic order, or give one to a crystal that really has none."], "values": {"mean_charges_e": {"Ca": 1.67, "Co": 1.46, "As": 2.83, "O": -1.26}, "mean_basin_volumes_Å3": {"Ca": 11.9, "Co": 10.8, "As": 7.8, "O": 15.1}}, "structure": {"cell": {"a": 7.372, "b": 8.98, "c": 9.332, "beta": 111.06}, "sites": [["Ca", "4e", 0.2424, 0.0637, 0.0541], ["Co", "4e", 0.3024, 0.0504, 0.6908], ["As", "4e", 0.0847, 0.7361, 0.7735], ["As", "4e", 0.4902, 0.7013, 0.0512], ["O", "4e", 0.0767, 0.6368, 0.6201], ["O", "4e", 0.1244, 0.2311, 0.6954], ["O", "4e", 0.1649, 0.5874, 0.2882], ["O", "4e", 0.2562, 0.6439, 0.9343], ["O", "4e", 0.3515, 0.1884, 0.5388], ["O", "4e", 0.4772, 0.0856, 0.3021], ["O", "4e", 0.4965, 0.6184, 0.5981]], "relaxed_in": "r²SCAN+U (U = 2.3 eV on Co)", "starting_structure": "a calculated one from the Materials Project"}, "ground_state": {"method": "r²SCAN+U", "program": "our DFT code", "energy_above_hull_meV_per_atom": 11, "magnetic_order": "antiferromagnetic"}, "run_times": {"this_property": ["Our DFT code, r²SCAN+U single point with Bader charges (44 atoms, 72 k-points, spin-polarised): 3.0 min on 16 vCPUs (AMD EPYC)."]}}